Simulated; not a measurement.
{"formula": "Cr5MnCo6", "space_group": "Cmmm", "property": "Bader charges", "method": {"name": "r²SCAN, with Bader's analysis of the density", "program": "our DFT code", "known_error": "In our tests on over 100 crystals, our DFT code's and VASP's mean charges of an element differed by 0.01 e in the median, and by about 0.3 e at most, in perchlorates, where our DFT code's match a calculation with all the electrons."}, "notes": ["A Bader charge is not an oxidation state: in a salt it's usually smaller, and in an alloy it also counts how the atoms share the space.", "Our own script averages the atoms' charges, and gives any maximum of the density on a bond between two like atoms of a non-metal or metalloid to those atoms.", "Electrons between the atoms, as in an electride, count as an atom's unless the density has a maximum there.", "The remaining notes are on the crystal's structure and ground state.", "r²SCAN puts the magnetic metals Cr, Fe and Co too low in energy beside many of their compounds, so one that has been made can seem unstable, most of all where that element is among its competing phases.", "r²SCAN can give a metal moments that are too large, or that the real one lacks, and can choose the wrong order."], "caution": "The crystal's structure or ground state is in some doubt; see the notes after the results.", "values": {"mean_charges_e": {"Cr": 0.64, "Mn": 0.44, "Co": -0.6}, "mean_basin_volumes_Å3": {"Cr": 10.2, "Mn": 10.6, "Co": 12.5}}, "structure": {"cell": {"a": 4.008, "b": 12.026, "c": 5.681}, "sites": [["Cr", "2a", 0, 0, 0], ["Cr", "4i", 0, 0.3327, 0], ["Cr", "4j", 0, 0.3317, 0.5], ["Mn", "2d", 0, 0, 0.5], ["Co", "4l", 0, 0.5, 0.248], ["Co", "8n", 0, 0.1666, 0.2476]], "relaxed_in": "r²SCAN", "starting_structure": "a calculated one from the Alexandria database"}, "ground_state": {"method": "r²SCAN", "program": "our DFT code", "energy_above_hull_meV_per_atom": 168, "magnetic_order": "ferromagnetic"}, "notes_on_the_results": {"notes": ["The remaining notes are on the crystal's structure and ground state.", "The crystal's relaxation moved far from the starting structure.", "The crystal's relaxation began in space group P2/m with 12 atoms in the primitive cell, and ended within 0.03 Å of the higher symmetry of space group Cmmm."]}, "run_times": {"this_property": ["Our DFT code, r²SCAN single point with Bader charges (12 atoms, 648 k-points, spin-polarised): 92 s on 16 vCPUs (AMD EPYC)."]}}